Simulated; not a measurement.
{"material": "amorphous Si₀.₉Al₀.₁O₀.₄₃N₁.₀₁ on 4H-SiC", "family": "amorphous insulators on GaN and silicon carbide", "design": {"channel": "4H-SiC", "host": "Si", "guest": "Al", "share": 0.1, "nitrogen": 0.7}, "what": "one cell of amorphous Si₀.₉Al₀.₁O₀.₄₃N₁.₀₁", "formula": "Al5N53O22Si47", "method": "Quenched from the melt with the learned potential PET-MAD, which also gave the vibrations, and relaxed with its cell in r²SCAN (our DFT code). The gap with vibrations is from one snapshot, so its difference from the gap at rest is noisy. A gap is at Γ. It passes over one filled level for every 20 anions, and up to as many empty ones that are spread over fewer than ten atoms. The optical permittivity is from r²SCAN in VASP.", "check_against_measurements": {"summary": "Barriers for holes were compared with 18 photoemission values from three groups, mostly of simple oxides on GaN. A change of insulator within one group's values was 0.63 eV off, against 1.03 eV for predicting no change, but among the metal oxides alone it was hardly better than predicting no change. Barriers for electrons failed the same check (1.6 eV off, no better than no change), and oxynitrides, the interface's own dipole and the other properties are unchecked.", "properties": {"barrier for holes": {"bar": "missed, with an error in a change of 0.63 eV, where 0.5 was allowed and predicting no change gives 1.03", "least_change_taken_as_resolved": "0.65 eV"}}, "failed": {"barrier for electrons": "an error in a change of 1.63 eV, against a bar of 0.50 and 1.60 for predicting no change"}}, "known_limit": "Against 12 measured cases on GaN and SiC, ten of this method's conduction edges were within about 0.8 eV, as often high as low. MgO's was about 3 eV too low, and that of an oxide of Al and Ti 1.5 eV too high. So a change in the barrier for electrons between insulators was no better than predicting none.", "caveats": ["By our own rule, a cell is partly crystallised if its cations' strongest Bragg peak is over half a perfect crystal's. Glassy ones have 0.15 to 0.4 of it, and some lie between.", "The hybrid's gaps of these glasses can miss those of real films by about 2 eV either way. Silica's is 9.9 eV against a measured 8.9 (Afanas'ev and Stesmans, 2000), and MgO's barriers on GaN are 2.3 eV for holes and 0.1 for electrons, against a measured 1.2 and 2.8 (Supardan and colleagues, 2019)."], "quench_ps": 13.8, "partly_crystallised": false, "density_g_cm3": 2.593, "optical_permittivity_zz": 3.272, "gap_ev": {"r2scan": 3.44, "hse06": 4.348, "dielectric_dependent_pbe0": 5.592, "dielectric_dependent_pbe0_with_vibrations": 5.242}, "cations": {"Al": {"anions_around": 3.8, "median_bond_angstrom": 1.862}, "Si": {"anions_around": 3.936, "median_bond_angstrom": 1.716}}, "largest_force_left_ev_angstrom": 0.024, "structure_from_learned_potential": {"lattice_angstrom": [[11.811, 0.0, 0.0], [0.0, 11.811, 0.0], [0.0, 0.0, 11.811]], "sites_fractional": [["N", 0.4668, 0.075, 0.1696], ["N", 0.9802, 0.4508, 0.1684], ["Al", 0.8317, 0.86, 0.5398], ["N", 0.662, 0.0392, 0.9384], ["N", 0.9576, 0.4989, 0.7651], ["Si", 0.054, 0.832, 0.1605], ["N", 0.1635, 0.4868, 0.8399], ["O", 0.4268, 0.6625, 0.3342], ["N", 0.7969, 0.2336, 0.0348], ["Si", 0.3917, 0.7829, 0.3894], ["N", 0.5674, 0.2705, 0.0992], ["Si", 0.9433, 0.2611, 0.0083], ["N", 0.1576, 0.9689, 0.5949], ["Si", 0.9269, 0.6561, 0.4476], ["O", 0.7091, 0.8978, 0.7846], ["Al", 0.056, 0.3763, 0.8044], ["N", 0.5551, 0.3643, 0.6445], ["Si", 0.2846, 0.5223, 0.7899], ["Si", 0.6979, 0.3304, 0.0794], ["N", 0.8829, 0.3258, 0.3125], ["Si", 0.6465, 0.4474, 0.5627], ["Al", 0.4049, 0.1743, 0.842], ["Si", 0.8448, 0.7456, 0.069], ["Si", 0.4858, 0.4105, 0.7646], ["O", 0.9748, 0.7875, 0.0552], ["O", 0.8071, 0.992, 0.354], ["Si", 0.0137, 0.319, 0.2311], ["Si", 0.5227, 0.2171, 0.6342], ["N", 0.0167, 0.2081, 0.1292], ["Si", 0.0822, 0.0755, 0.1317], ["Si", 0.2822, 0.3047, 0.6557], ["N", 0.5699, 0.9893, 0.3491], ["N", 0.9945, 0.9661, 0.1913], ["O", 0.7442, 0.4801, 0.6538], ["N", 0.3377, 0.9587, 0.012], ["N", 0.5532, 0.7315, 0.7071], ["O", 0.0352, 0.6071, 0.9639], ["N", 0.4167, 0.435, 0.0659], ["Si", 0.8432, 0.562, 0.7008], ["Si", 0.0558, 0.5825, 0.8285], ["N", 0.3539, 0.1945, 0.9959], ["Si", 0.7529, 0.9239, 0.9156], ["Si", 0.7644, 0.0909, 0.0311], ["N", 0.7322, 0.8066, 0.9947], ["Si", 0.6035, 0.0556, 0.8045], ["Si", 0.3436, 0.0868, 0.0882], ["N", 0.326, 0.6587, 0.8052], ["N", 0.4287, 0.282, 0.2885], ["O", 0.6989, 0.8011, 0.5896], ["N", 0.5865, 0.5849, 0.5076], ["N", 0.2242, 0.0693, 0.18], ["N", 0.4897, 0.3108, 0.8709], ["O", 0.6689, 0.4378, 0.9873], ["Si", 0.4385, 0.9181, 0.9219], ["Si", 0.9933, 0.0489, 0.9031], ["O", 0.5014, 0.7923, 0.4777], ["O", 0.3009, 0.8353, 0.6927], ["N", 0.102, 0.693, 0.7375], ["O", 0.1011, 0.1674, 0.4643], ["O", 0.0881, 0.759, 0.2732], ["N", 0.6218, 0.134, 0.6957], ["Si", 0.966, 0.5085, 0.0341], ["N", 0.3797, 0.2047, 0.6921], ["Si", 0.6979, 0.7636, 0.7329], ["Si", 0.0229, 0.955, 0.6539], ["Si", 0.8639, 0.4628, 0.2556], ["O", 0.9805, 0.1859, 0.8967], ["Si", 0.7156, 0.5416, 0.0776], ["Si", 0.2666, 0.0024, 0.3041], ["N", 0.6007, 0.6268, 0.0655], ["Al", 0.4432, 0.4158, 0.2147], ["N", 0.3401, 0.0944, 0.3866], ["N", 0.466, 0.0197, 0.8322], ["N", 0.822, 0.7997, 0.2039], ["N", 0.6641, 0.1961, 0.2944], ["N", 0.9147, 0.6153, 0.5841], ["N", 0.0595, 0.7188, 0.4825], ["N", 0.8647, 0.5862, 0.332], ["Si", 0.2255, 0.7584, 0.7763], ["N", 0.1441, 0.9529, 0.3715], ["Si", 0.5948, 0.7669, 0.0382], ["Si", 0.4723, 0.6776, 0.8128], ["Si", 0.5305, 0.2016, 0.221], ["Si", 0.784, 0.7111, 0.3118], ["N", 0.1041, 0.024, 0.9927], ["N", 0.9771, 0.3868, 0.9563], ["O", 0.0185, 0.012, 0.7757], ["Si", 0.1662, 0.2791, 0.4241], ["Si", 0.4636, 0.0438, 0.4519], ["N", 0.7869, 0.67, 0.7765], ["Si", 0.0127, 0.7156, 0.6233], ["N", 0.2846, 0.3049, 0.4997], ["N", 0.1309, 0.3345, 0.3074], ["Si", 0.5511, 0.6011, 0.3632], ["N", 0.4954, 0.7852, 0.925], ["N", 0.7394, 0.4362, 0.1782], ["N", 0.6929, 0.3778, 0.4516], ["Si", 0.4934, 0.9439, 0.2288], ["Si", 0.2846, 0.8982, 0.5734], ["O", 0.1519, 0.2982, 0.7053], ["Si", 0.8541, 0.9433, 0.2252], ["N", 0.867, 0.0035, 0.9572], ["N", 0.5007, 0.1779, 0.4947], ["Si", 0.694, 0.0552, 0.2986], ["O", 0.536, 0.4879, 0.2947], ["O", 0.9644, 0.0191, 0.5383], ["Si", 0.2005, 0.915, 0.9932], ["O", 0.5498, 0.8535, 0.139], ["Si", 0.1384, 0.802, 0.3974], ["O", 0.1948, 0.842, 0.8794], ["Si", 0.4482, 0.3053, 0.0077], ["O", 0.65, 0.6819, 0.3072], ["Si", 0.7458, 0.3022, 0.3555], ["N", 0.5055, 0.5392, 0.8372], ["N", 0.3711, 0.8905, 0.2895], ["Si", 0.5764, 0.7184, 0.5649], ["Al", 0.5237, 0.5129, 0.9863], ["N", 0.2711, 0.7943, 0.4663], ["N", 0.8452, 0.7743, 0.4211], ["O", 0.1772, 0.8373, 0.1022], ["Si", 0.3869, 0.2314, 0.4178], ["O", 0.4044, 0.9651, 0.5507], ["N", 0.8429, 0.6008, 0.0578], ["N", 0.9411, 0.8396, 0.6486], ["N", 0.75, 0.0266, 0.1619], ["N", 0.348, 0.4294, 0.7082], ["Si", 0.0935, 0.0332, 0.4797]]}, "structure_after_r2scan": {"lattice_angstrom": [[11.462, -0.008, 0.033], [-0.008, 11.889, -0.151], [0.033, -0.151, 11.98]], "sites_fractional": [["N", 0.4703, 0.0739, 0.1733], ["N", 0.9861, 0.4508, 0.1648], ["Al", 0.8414, 0.8729, 0.5312], ["N", 0.6553, 0.0353, 0.9419], ["N", 0.9617, 0.5009, 0.766], ["Si", 0.0565, 0.8316, 0.1614], ["N", 0.176, 0.4957, 0.8383], ["O", 0.421, 0.6637, 0.3406], ["N", 0.7965, 0.2333, 0.0335], ["Si", 0.3924, 0.787, 0.3931], ["N", 0.5644, 0.2686, 0.1022], ["Si", 0.9476, 0.2601, 0.0059], ["N", 0.1532, 0.9864, 0.5882], ["Si", 0.9241, 0.6549, 0.448], ["O", 0.7064, 0.9011, 0.788], ["Al", 0.0629, 0.3831, 0.8063], ["N", 0.5626, 0.3583, 0.6488], ["Si", 0.3055, 0.5262, 0.7915], ["Si", 0.6954, 0.3314, 0.0779], ["N", 0.8853, 0.331, 0.3067], ["Si", 0.6466, 0.4481, 0.5658], ["Al", 0.4035, 0.1689, 0.8414], ["Si", 0.845, 0.7435, 0.0685], ["Si", 0.4833, 0.3994, 0.7654], ["O", 0.9781, 0.7862, 0.0552], ["O", 0.8115, 0.9939, 0.3499], ["Si", 0.019, 0.3204, 0.2266], ["Si", 0.526, 0.2123, 0.6362], ["N", 0.0208, 0.2087, 0.1256], ["Si", 0.0837, 0.0745, 0.1299], ["Si", 0.2802, 0.3019, 0.6567], ["N", 0.5717, 0.99, 0.3491], ["N", 0.9961, 0.9661, 0.1876], ["O", 0.7379, 0.4896, 0.6611], ["N", 0.3448, 0.9566, 0.0165], ["N", 0.5634, 0.7234, 0.707], ["O", 0.0397, 0.6054, 0.9649], ["N", 0.407, 0.4285, 0.0719], ["Si", 0.8478, 0.5653, 0.7023], ["Si", 0.062, 0.5866, 0.8291], ["N", 0.3538, 0.1867, 0.9963], ["Si", 0.751, 0.9215, 0.9202], ["Si", 0.7614, 0.091, 0.0323], ["N", 0.7317, 0.8043, 0.9945], ["Si", 0.6052, 0.0451, 0.8027], ["Si", 0.3465, 0.0843, 0.0906], ["N", 0.3301, 0.6672, 0.778], ["N", 0.4262, 0.2807, 0.2935], ["O", 0.7044, 0.8072, 0.5906], ["N", 0.5862, 0.5842, 0.5065], ["N", 0.2254, 0.0681, 0.1825], ["N", 0.4852, 0.3082, 0.8741], ["O", 0.6602, 0.4364, 0.9874], ["Si", 0.44, 0.9177, 0.9189], ["Si", 0.9974, 0.0452, 0.9044], ["O", 0.505, 0.7937, 0.4812], ["O", 0.2855, 0.856, 0.6935], ["N", 0.0984, 0.6968, 0.7385], ["O", 0.0787, 0.1705, 0.4579], ["O", 0.0869, 0.7606, 0.2732], ["N", 0.6237, 0.1292, 0.7005], ["Si", 0.9707, 0.507, 0.0326], ["N", 0.38, 0.2027, 0.6942], ["Si", 0.7081, 0.768, 0.7284], ["Si", 0.0224, 0.9571, 0.6534], ["Si", 0.8652, 0.4652, 0.251], ["O", 0.9862, 0.1804, 0.8992], ["Si", 0.711, 0.541, 0.0754], ["Si", 0.2637, 0.002, 0.3053], ["N", 0.5932, 0.6262, 0.0625], ["Al", 0.434, 0.411, 0.2185], ["N", 0.3385, 0.0935, 0.3888], ["N", 0.4617, 0.0132, 0.825], ["N", 0.8206, 0.7994, 0.2028], ["N", 0.6665, 0.1974, 0.2968], ["N", 0.9161, 0.6114, 0.5816], ["N", 0.0606, 0.7176, 0.4809], ["N", 0.8653, 0.5876, 0.3291], ["Si", 0.225, 0.7638, 0.7702], ["N", 0.1351, 0.9543, 0.3702], ["Si", 0.5907, 0.7652, 0.037], ["Si", 0.4739, 0.68, 0.8096], ["Si", 0.5303, 0.2022, 0.2234], ["Si", 0.7843, 0.7126, 0.3097], ["N", 0.1087, 0.0186, 0.9934], ["N", 0.9816, 0.3849, 0.9542], ["O", 0.0228, 0.0066, 0.7776], ["Si", 0.1585, 0.2765, 0.4246], ["Si", 0.4654, 0.0445, 0.4515], ["N", 0.8013, 0.6803, 0.7763], ["Si", 0.0137, 0.7147, 0.6218], ["N", 0.2779, 0.2975, 0.5039], ["N", 0.1373, 0.3313, 0.3067], ["Si", 0.5479, 0.6, 0.3648], ["N", 0.4952, 0.784, 0.9221], ["N", 0.7385, 0.439, 0.1727], ["N", 0.7001, 0.3802, 0.4559], ["Si", 0.4938, 0.9434, 0.2296], ["Si", 0.2818, 0.9103, 0.5728], ["O", 0.1476, 0.297, 0.7086], ["Si", 0.8537, 0.9429, 0.2211], ["N", 0.8671, 0.003, 0.9582], ["N", 0.5034, 0.1778, 0.4967], ["Si", 0.6956, 0.0573, 0.2977], ["O", 0.5293, 0.4875, 0.2948], ["O", 0.9484, 0.0125, 0.5375], ["Si", 0.2059, 0.9094, 0.9971], ["O", 0.5483, 0.8517, 0.1387], ["Si", 0.1348, 0.8047, 0.3973], ["O", 0.2063, 0.8312, 0.8874], ["Si", 0.4437, 0.3011, 0.0101], ["O", 0.647, 0.6796, 0.3055], ["Si", 0.7501, 0.3024, 0.3588], ["N", 0.4759, 0.5353, 0.8438], ["N", 0.3703, 0.8903, 0.2924], ["Si", 0.5809, 0.7184, 0.5646], ["Al", 0.5083, 0.5117, 0.9917], ["N", 0.2687, 0.8055, 0.4686], ["N", 0.844, 0.774, 0.4207], ["O", 0.184, 0.8359, 0.1059], ["Si", 0.3863, 0.2299, 0.4208], ["O", 0.4088, 0.9701, 0.5523], ["N", 0.8426, 0.5995, 0.0568], ["N", 0.9438, 0.84, 0.6442], ["N", 0.7492, 0.0281, 0.1614], ["N", 0.3493, 0.4244, 0.703], ["Si", 0.0809, 0.037, 0.4752]]}, "run_times": ["r²SCAN and HSE06 on the channel's crystal in our DFT code (8 atoms): 8 s on 16 vCPUs (Intel Xeon).", "melt, quench and vibrations of the glass with PET-MAD, 6 runs (127 atoms): 2,326 to 2,972 s each on 4 vCPUs (AMD EPYC).", "r²SCAN relaxation of the glass in our DFT code, 6 runs (127 atoms): 97 to 188 s each on 16 vCPUs (AMD EPYC, Intel Xeon).", "levels of the glass in our DFT code, once with HSE06 and twice with dielectric-dependent PBE0, 6 runs (127 atoms): 137 to 743 s each on 16 vCPUs (AMD EPYC, Intel Xeon).", "melt and quench of the insulator on the channel with PET-MAD, 10 runs (299 atoms): 619 to 1,753 s each on 16 vCPUs (AMD EPYC, Intel Xeon).", "r²SCAN relaxation of the stack in our DFT code, 10 runs (395 atoms): 147 to 484 s each on 16 vCPUs (Intel Xeon)."]}